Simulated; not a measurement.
{"formula": "Bi2SeS2", "space_group": "R-3m", "property": "quasiparticle band gap", "method": {"name": "G₀W₀ from r²SCAN, without phonons or spin–orbit coupling, but for the values that name the coupling", "program": "dft", "known_error": "In our tests on nine simple compounds of Tl, Pb or Bi, G₀W₀ from r²SCAN was 0.3 eV too wide on average with spin–orbit coupling."}, "notes": ["For the gap with spin–orbit coupling, each band edge is moved as the coupling moves it in r²SCAN.", "The DFT code gives the quasiparticle levels, and our own scripts extrapolate them in plane waves and k-points and interpolate them onto a denser mesh of k-points.", "The remaining notes are on the crystal's structure and ground state.", "The ground state's two gaps alone don't show whether spin–orbit coupling has inverted the bands."], "values": {"band_gap_eV": 1.35, "gap_type": "direct", "valence_top_at": "Γ", "conduction_bottom_at": "Γ", "least_direct_gap_eV": 1.35, "numerical_error_eV": 0.06, "quasiparticle_weight_at_valence_top": 0.74, "quasiparticle_weight_at_conduction_bottom": 0.79, "gap_between_the_same_states_in_r²SCAN_eV": 1.09, "gap_between_the_same_states_with_bare_exchange_eV": 5.7, "band_gap_with_spin_orbit_eV": 0.66, "least_direct_gap_with_spin_orbit_eV": 0.66}, "structure": {"cell": {"a": 4.065, "c": 28.455}, "sites": [["Bi", "6c", 0, 0, 0.4027], ["Se", "3a", 0, 0, 0], ["S", "6c", 0, 0, 0.2147]], "relaxed_in": "r²SCAN+rVV10", "starting_structure": "a calculated one from the Alexandria database"}, "ground_state": {"method": "r²SCAN+rVV10", "program": "dft", "energy_above_hull_meV_per_atom": 42, "band_gap_eV": 1.06, "band_gap_with_spin_orbit_eV": 0.37, "magnetic_order": "none"}, "notes_on_the_results": {"notes": ["G₀W₀ starts from r²SCAN without rVV10, whose gap on this structure is 1.09 eV.", "On 128 k-points, with the screening and the empty bands cut off at 100 eV, G₀W₀'s gap is an unconverged 1.23 eV. Extrapolating the mesh, from 64 and 128 points, changes that by +0.01 eV. Extrapolating the basis, by runs with harder PAW files and cutoffs of up to 260 eV on a coarser mesh, and by a remainder that is fitted to higher cutoffs in small cells, changes it by +0.11 eV. The numerical error is about ±0.06 eV, mostly from the basis.", "With the coupling, r²SCAN's least direct gap is 0.40 eV. Its bands are taken not to be inverted, since the states on the gap's two sides don't exchange their weights on the elements."]}, "run_times": {"this_property": ["G₀W₀@r²SCAN quasiparticle energies with their ground state, 5 runs (5 atoms): from 6 s (4 k-points, 337 bands, 100 eV screening cutoff) to 16 s (4 k-points, 1,329 bands, 260 eV screening cutoff) on 4 vCPUs (AMD EPYC), summing to 52 s.", "G₀W₀@r²SCAN quasiparticle energies with their ground state (5 atoms, 128 k-points, 337 bands, 100 eV screening cutoff): 13 s on 16 vCPUs (AMD EPYC).", "r²SCAN+rVV10 single point with band energies (5 atoms, 100 k-points, bands at 14 k-points): 7 s on 4 vCPUs (Intel Xeon 6975P-C).", "r²SCAN single point, 2 runs (5 atoms): 5 s (100 k-points) and 5 s (392 k-points) on 4 vCPUs.", "r²SCAN single point with band energies, 3 runs (5 atoms, 100 k-points): from 4 s (bands at 15 k-points) to 6 s (bands at 8 k-points) on 4 vCPUs, summing to 15 s.", "r²SCAN+SOC single point with band energies, 2 runs (5 atoms, 100 k-points): 12 s (bands at 8 k-points) and 17 s (with a search for the band edges over many further k-points) on 4 vCPUs (Intel Xeon).", "Together these used 11 vCPU-minutes."]}}